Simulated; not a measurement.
{"formula": "Sr2CaP2", "space_group": "Ibam", "property": "point defect", "of": {"defect": "Sr on Ca's site"}, "method": {"name": "HSE06 supercell at one k-point, with the atoms held where r²SCAN+rVV10 left them after a search in PBEsol, and corrected for its size", "program": "VASP 6.6.1, with our DFT code for the band gap and the permittivities, and pydefect 0.10.1 for the correction"}, "notes": ["Charges from +2 to −2 were calculated, in a supercell of 50 atoms whose images lie 11.9 Å apart. There, at one mean-value k-point, away from Γ, VASP relaxed 17 defect structures with PBEsol, and then, with r²SCAN+rVV10, the best at each charge that the defect held. A relaxation stops, often at its first step in the second functional, once it is predicted to gain under 4 meV more in the first or 8 meV in the second, and that gain is counted. One that runs out of steps may have up to 50 meV left. The size correction (after Kumagai and Oba) uses a static permittivity of 11 to 43 by axis.", "An electron that might trap itself beside it wasn't sought. Only the nearest neighbours are listed, so longer bonds may be left out.", "The remaining notes are on the crystal's structure and ground state.", "The gap in r²SCAN+rVV10 is typically 20 to 30% too narrow, by our tests."], "structure": {"cell": {"a": 7.665, "b": 11.888, "c": 6.544}, "sites": [["Sr", "8j", 0.1401, 0.3535, 0], ["Ca", "4a", 0, 0, 0.25], ["P", "8j", 0.2471, 0.1105, 0]], "relaxed_in": "r²SCAN+rVV10", "starting_structure": "a calculated one from the Alexandria database"}, "values": {"host_band_gap_eV": 1.96, "stable_charges": [0], "transition_levels": []}, "ground_state": {"method": "r²SCAN+rVV10", "program": "our DFT code", "energy_above_hull_meV_per_atom": 49, "magnetic_order": "none"}, "notes_on_the_results": {"notes": ["VASP then ran HSE06 on two of the defect's structures and on the perfect cell, with the atoms held. Those are the states that were stable in r²SCAN or might become so, and the hybrid hasn't tested any other charge. The valence-band top is the perfect cell's highest level, moved by r²SCAN's step from its k-point to the true top, and the gap of 2.0 eV is HSE06's by our DFT code.", "The defect is neutral at every Fermi level, with no level found in the gap. No positive state was found to be stable in the gap. No negative state was found to be stable in the gap (though the crossing (0/−1) lies only 0.18 eV inside the conduction band).", "Counting from the valence-band top, the study from r²SCAN+rVV10's energies, in the same gap, has no level in the gap.", "At a charge of 0, it has 4 P at 2.93 Å and 2 Ca at 3.30 Å, where Ca had 4 P at 2.83 Å and 2 Ca at 3.27 Å."], "on_the_method": {"known_error": "This sort of defect wasn't checked systematically, but donors' levels deeper than 0.1 eV were 0.3 eV from measured ones on average, and anion vacancies' 0.5 eV."}}, "run_times": {"this_property": ["Our DFT code, r²SCAN single point, 2 runs (10 atoms): 6 s (32 k-points) and 10 s (144 k-points) on 4 vCPUs (AMD EPYC).", "Our DFT code, r²SCAN single point with band energies, 3 runs (10 atoms): from 7 s (32 k-points, bands at 4 k-points) to 14 s (32 k-points, bands at 63 k-points) on 4 vCPUs, summing to 33 s.", "Our DFT code, HSE06 single point with band energies (10 atoms, 32 k-points, bands at 1 k-point): 48 s on 16 vCPUs (Intel Xeon).", "Our DFT code, r²SCAN DFPT Γ-point phonons, permittivity and Born charges with their ground state (10 atoms, 48 k-points, further k-points of its own for the field's response): 56 s on 16 vCPUs (AMD EPYC).", "Our DFT code, r²SCAN DFPT Γ-point phonons with their ground state (10 atoms, 240 k-points): 97 s on 16 vCPUs (Intel Xeon).", "pydefect, finite-size charge corrections, 18 runs: 2 to 4 s each on 4 vCPUs, summing to 41 s.", "Its runs, timed or not, include those on the perfect crystal, and the semilocal search for the defect's structures."]}}